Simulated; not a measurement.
{"material": "amorphous BeO on GaAs", "family": "amorphous insulators on silicon, germanium and other cubic channels", "design": {"channel": "GaAs", "host": "Be", "guest": null, "share": 0.5, "nitrogen": 0}, "what": "one periodic stack of amorphous BeO and GaAs(001), with two interfaces", "formula": "Be96Ga48As40O108", "method": "A stack is periodic, with two abrupt interfaces on GaAs(001), and has no native oxide, interlayer, hydrogen or fixed charge. Both of the channel's faces end in Ga. The insulator has just enough extra anions to take the electrons of the faces' cut bonds. The insulator was melted and quenched between the faces by the learned potential PET-MAD, with every mass set to 25 u, under restraints that keep the channel whole, its back bonds free of anions, the anions apart and the film unpolarised. Then r²SCAN relaxed it for up to about eight steps at one k-point, with the channel's inner planes held, and lined up the two sides by the potentials at their atoms. The insulator's edges are medians over 6 cells of the glass alone, which PET-MAD quenched and r²SCAN relaxed. They are from PBE0 with 1/ε∞ of exact exchange, in one snapshot of PET-MAD's zero-point and 300 K vibrations. The channel's edges are HSE06's at r²SCAN's lattice, with the valence edge raised as spin–orbit coupling raises r²SCAN's. The code is our DFT code, but for the channel's lattice and spin–orbit shift and the glass's ε∞, which are VASP's.", "check_against_measurements": {"summary": "This method failed its check, against internal photoemission from one group on 12 channels and photoemission from seven groups on silicon. Between channels, a change in the insulator's conduction edge over the channel's valence edge was 0.68 eV off (root mean square), where 0.5 was allowed and predicting no change gives 0.70. A change of insulator was 0.69 eV off for electrons, against 0.64, and 0.87 for holes, against 0.92. Without silica, both were about twice as far off as predicting no change. Against internal photoemission, the conduction edges of insulators other than silica lay 0.5 eV too low on silicon, on average, and 0.5 eV too high on germanium. Barriers for holes were 0.7 eV too high on average, and Al₂O₃'s and HfO₂'s on silicon 0.9 to 2.3 eV too high. Nine of the alloy channels weren't compared, SiGe among them. The channel's gap, which the barrier for electrons subtracts, is unchecked, as are the density, the permittivity and the bonds.", "properties": {}}, "caveats": ["The potential feels no long-range field, and it sets where the ions near the interface end up, and so the interface's dipole. Melting eight pairs again in r²SCAN moved their mean barriers by up to 0.7 eV, and the standard errors leave that out.", "A stack has a gap if r²SCAN gives it over 0.3 eV at its one k-point. The others are averaged in, and the mean is unsound if they are the majority.", "By our own rule, a cell is partly crystallised if its cations' strongest Bragg peak is over half a perfect crystal's. Glassy ones have 0.15 to 0.4 of it, and some lie between.", "The hybrid's gaps of these glasses can miss those of real films by about 2 eV either way. Silica's is 9.9 eV against a measured 8.9 (Afanas'ev and Stesmans, 2000)."], "this_stack": {"electron_barrier_ev": 3.727, "hole_barrier_ev": 3.377, "r2scan_gap_at_one_k_point_ev": 1.581}, "mean_of_all_stacks": {"electron_barrier_ev": 3.435, "hole_barrier_ev": 3.668, "percent_with_a_gap": 100.0}, "partly_crystallised": false, "strongest_bragg_peak_of_the_cations": 0.145, "mean_atom_of_the_channel_faces": {"bonds_to_insulator_anions": 1.938, "bonds_to_insulator_cations": 0.188, "bonds_along_the_face": 0.0, "share_with_under_four_bonds": 0.062}, "largest_force_left_ev_angstrom": 0.079, "quench_ps": 14.4, "structure_from_learned_potential": {"lattice_angstrom": [[11.336, 0.0, 0.0], [0.0, 11.336, 0.0], [0.0, 0.0, 31.26]], "sites_fractional": [["Ga", 0.9752, 0.9894, 0.4471], ["Ga", 0.2727, 0.2693, 0.4542], ["Ga", 0.0334, 0.5132, 0.4528], ["Ga", 0.2345, 0.7374, 0.4511], ["Ga", 0.5253, 0.0067, 0.4451], ["Ga", 0.7145, 0.2247, 0.461], ["Ga", 0.4673, 0.4799, 0.456], ["Ga", 0.7897, 0.7592, 0.4621], ["As", 0.1383, 0.3777, 0.4059], ["As", 0.3752, 0.1228, 0.4079], ["As", 0.1239, 0.8777, 0.4067], ["As", 0.3725, 0.6232, 0.408], ["As", 0.6221, 0.3758, 0.4136], ["As", 0.8609, 0.1314, 0.4084], ["As", 0.6434, 0.862, 0.4099], ["As", 0.8808, 0.6205, 0.4114], ["Ga", 0.0002, 0.252, 0.3639], ["Ga", 0.2502, 0.0005, 0.3622], ["Ga", 0.9992, 0.7491, 0.3632], ["Ga", 0.2529, 0.503, 0.3603], ["Ga", 0.5014, 0.252, 0.3641], ["Ga", 0.7506, 0.9985, 0.362], ["Ga", 0.5032, 0.7496, 0.364], ["Ga", 0.7497, 0.4982, 0.3655], ["As", 0.125, 0.125, 0.3173], ["As", 0.375, 0.375, 0.3173], ["As", 0.125, 0.625, 0.3173], ["As", 0.375, 0.875, 0.3173], ["As", 0.625, 0.125, 0.3173], ["As", 0.875, 0.375, 0.3173], ["As", 0.625, 0.625, 0.3173], ["As", 0.875, 0.875, 0.3173], ["Ga", 0.0, 0.0, 0.272], ["Ga", 0.25, 0.25, 0.272], ["Ga", 0.0, 0.5, 0.272], ["Ga", 0.25, 0.75, 0.272], ["Ga", 0.5, 0.0, 0.272], ["Ga", 0.75, 0.25, 0.272], ["Ga", 0.5, 0.5, 0.272], ["Ga", 0.75, 0.75, 0.272], ["As", 0.125, 0.375, 0.2267], ["As", 0.375, 0.125, 0.2267], ["As", 0.125, 0.875, 0.2267], ["As", 0.375, 0.625, 0.2267], ["As", 0.625, 0.375, 0.2267], ["As", 0.875, 0.125, 0.2267], ["As", 0.625, 0.875, 0.2267], ["As", 0.875, 0.625, 0.2267], ["Ga", 0.0, 0.25, 0.1813], ["Ga", 0.25, 0.0, 0.1813], ["Ga", 0.0, 0.75, 0.1813], ["Ga", 0.25, 0.5, 0.1813], ["Ga", 0.5, 0.25, 0.1813], ["Ga", 0.75, 0.0, 0.1813], ["Ga", 0.5, 0.75, 0.1813], ["Ga", 0.75, 0.5, 0.1813], ["As", 0.125, 0.125, 0.136], ["As", 0.375, 0.375, 0.136], ["As", 0.125, 0.625, 0.136], ["As", 0.375, 0.875, 0.136], ["As", 0.625, 0.125, 0.136], ["As", 0.875, 0.375, 0.136], ["As", 0.625, 0.625, 0.136], ["As", 0.875, 0.875, 0.136], ["Ga", 0.9973, 0.0055, 0.0943], ["Ga", 0.2543, 0.2488, 0.0909], ["Ga", 0.0038, 0.4978, 0.0917], ["Ga", 0.2532, 0.7443, 0.087], ["Ga", 0.4962, 0.0003, 0.0922], ["Ga", 0.7569, 0.2498, 0.091], ["Ga", 0.4914, 0.505, 0.0885], ["Ga", 0.7472, 0.7519, 0.0907], ["As", 0.1252, 0.3708, 0.0483], ["As", 0.3873, 0.1295, 0.0453], ["As", 0.1262, 0.8926, 0.0501], ["As", 0.3684, 0.6113, 0.0331], ["As", 0.633, 0.3828, 0.0464], ["As", 0.8793, 0.1218, 0.0457], ["As", 0.6059, 0.8677, 0.0471], ["As", 0.8922, 0.6369, 0.046], ["Ga", 0.0166, 0.2371, 0.0019], ["Ga", 0.237, 0.0266, 0.0035], ["Ga", 0.9795, 0.8067, 0.0047], ["Ga", 0.2329, 0.4619, 0.9892], ["Ga", 0.552, 0.2203, 0.0051], ["Ga", 0.7422, 0.9911, 0.0091], ["Ga", 0.5066, 0.7402, 0.9901], ["Ga", 0.7271, 0.5494, 0.0117], ["O", 0.3411, 0.4592, 0.6528], ["O", 0.0187, 0.0357, 0.502], ["Be", 0.5639, 0.0264, 0.7075], ["Be", 0.3179, 0.3458, 0.7701], ["Be", 0.561, 0.5949, 0.6173], ["Be", 0.5547, 0.2333, 0.8674], ["Be", 0.0372, 0.4323, 0.933], ["Be", 0.47, 0.8885, 0.8441], ["O", 0.5854, 0.3708, 0.8522], ["Be", 0.6677, 0.4172, 0.5689], ["O", 0.1264, 0.6515, 0.5686], ["O", 0.6098, 0.9161, 0.8494], ["Be", 0.4203, 0.5728, 0.6633], ["O", 0.4347, 0.7422, 0.8541], ["O", 0.1559, 0.2228, 0.4919], ["O", 0.0448, 0.1824, 0.7189], ["Be", 0.1253, 0.889, 0.788], ["O", 0.1487, 0.1511, 0.9819], ["O", 0.4328, 0.1343, 0.5515], ["Be", 0.8773, 0.1899, 0.5422], ["O", 0.1471, 0.0211, 0.7723], ["Be", 0.2274, 0.912, 0.623], ["Be", 0.3321, 0.7902, 0.8104], ["Be", 0.0218, 0.6819, 0.7565], ["Be", 0.8896, 0.1007, 0.6294], ["O", 0.3403, 0.8528, 0.6599], ["O", 0.4503, 0.6691, 0.6249], ["Be", 0.0536, 0.2232, 0.6628], ["O", 0.3465, 0.6655, 0.7888], ["Be", 0.0569, 0.5089, 0.8475], ["Be", 0.5389, 0.6262, 0.539], ["O", 0.5361, 0.2707, 0.9507], ["Be", 0.0888, 0.5556, 0.596], ["Be", 0.4329, 0.8316, 0.5094], ["Be", 0.23, 0.4002, 0.6684], ["O", 0.9041, 0.6242, 0.7447], ["Be", 0.389, 0.7922, 0.6138], ["O", 0.9854, 0.4113, 0.496], ["O", 0.3659, 0.9527, 0.8781], ["O", 0.1219, 0.4206, 0.5965], ["O", 0.1996, 0.8262, 0.8246], ["O", 0.5974, 0.1258, 0.4803], ["Be", 0.7243, 0.2054, 0.6093], ["O", 0.0286, 0.8165, 0.7646], ["O", 0.7946, 0.3231, 0.8467], ["Be", 0.1823, 0.2236, 0.7154], ["Be", 0.8194, 0.3342, 0.6516], ["O", 0.49, 0.9097, 0.6053], ["Be", 0.6451, 0.5506, 0.7696], ["O", 0.6704, 0.9389, 0.569], ["Be", 0.7557, 0.5982, 0.5522], ["Be", 0.9854, 0.9059, 0.5205], ["Be", 0.8698, 0.6263, 0.6282], ["Be", 0.0124, 0.2574, 0.9018], ["Be", 0.2301, 0.1238, 0.7865], ["Be", 0.5358, 0.1443, 0.7895], ["O", 0.7246, 0.351, 0.6124], ["Be", 0.4354, 0.0783, 0.8822], ["O", 0.3427, 0.4121, 0.569], ["Be", 0.1123, 0.6921, 0.5231], ["Be", 0.4129, 0.7783, 0.6946], ["O", 0.6241, 0.2475, 0.7841], ["Be", 0.1787, 0.1249, 0.8716], ["O", 0.5281, 0.0507, 0.7556], ["O", 0.3071, 0.4659, 0.7492], ["Be", 0.4431, 0.4061, 0.5337], ["O", 0.4729, 0.0595, 0.673], ["O", 0.5146, 0.7593, 0.5384], ["Be", 0.8002, 0.6459, 0.8859], ["O", 0.6023, 0.2541, 0.681], ["O", 0.7909, 0.6423, 0.6667], ["Be", 0.5834, 0.0111, 0.5984], ["Be", 0.4788, 0.9264, 0.7611], ["Be", 0.0371, 0.066, 0.7487], ["O", 0.2007, 0.2553, 0.6674], ["O", 0.2767, 0.8306, 0.5825], ["Be", 0.0134, 0.4236, 0.6248], ["Be", 0.7157, 0.1694, 0.6905], ["O", 0.1503, 0.2269, 0.9014], ["Be", 0.3427, 0.25, 0.8449], ["O", 0.4882, 0.5317, 0.5102], ["Be", 0.1875, 0.8375, 0.9404], ["Be", 0.8289, 0.7735, 0.5543], ["Be", 0.6925, 0.3461, 0.8082], ["O", 0.5219, 0.532, 0.7936], ["O", 0.9021, 0.8682, 0.4774], ["O", 0.9666, 0.3428, 0.6599], ["O", 0.8549, 0.6904, 0.9304], ["Be", 0.9062, 0.8084, 0.8521], ["Be", 0.9919, 0.0294, 0.871], ["Be", 0.7327, 0.1701, 0.7751], ["Be", 0.8854, 0.438, 0.8564], ["Be", 0.1408, 0.092, 0.5091], ["O", 0.8709, 0.9646, 0.6427], ["Be", 0.492, 0.4199, 0.8191], ["O", 0.6231, 0.5744, 0.5748], ["Be", 0.0798, 0.1904, 0.5863], ["Be", 0.8661, 0.0127, 0.8065], ["Be", 0.2847, 0.1845, 0.6287], ["O", 0.2563, 0.1525, 0.8328], ["Be", 0.6359, 0.3782, 0.6614], ["Be", 0.4057, 0.9387, 0.9314], ["Be", 0.9348, 0.2591, 0.7337], ["O", 0.7534, 0.4181, 0.6884], ["O", 0.0008, 0.2388, 0.5506], ["O", 0.1189, 0.5172, 0.9552], ["Be", 0.5021, 0.0819, 0.5156], ["O", 0.5998, 0.7372, 0.7957], ["Be", 0.3764, 0.7593, 0.898], ["O", 0.8118, 0.2583, 0.5062], ["O", 0.132, 0.4585, 0.6956], ["O", 0.011, 0.7416, 0.8733], ["O", 0.5166, 0.1183, 0.8384], ["O", 0.2328, 0.0221, 0.5329], ["O", 0.9481, 0.503, 0.8182], ["O", 0.4516, 0.7981, 0.9393], ["O", 0.126, 0.0015, 0.8779], ["Be", 0.8154, 0.6921, 0.713], ["O", 0.7621, 0.0955, 0.8171], ["O", 0.0908, 0.8683, 0.6185], ["O", 0.5137, 0.8392, 0.7237], ["O", 0.2562, 0.2292, 0.7548], ["O", 0.7776, 0.514, 0.8821], ["Be", 0.5659, 0.8516, 0.5685], ["O", 0.0078, 0.4176, 0.8844], ["Be", 0.7849, 0.3754, 0.7342], ["O", 0.1666, 0.5902, 0.8444], ["Be", 0.6925, 0.5583, 0.6837], ["O", 0.9334, 0.1541, 0.8801], ["Be", 0.3839, 0.582, 0.7497], ["O", 0.5999, 0.1432, 0.6074], ["Be", 0.3041, 0.0946, 0.5666], ["O", 0.3058, 0.8032, 0.4975], ["O", 0.8263, 0.8341, 0.7157], ["O", 0.828, 0.8617, 0.9849], ["Be", 0.921, 0.8805, 0.7455], ["O", 0.5746, 0.5099, 0.6569], ["O", 0.4005, 0.6436, 0.7062], ["Be", 0.794, 0.9853, 0.5716], ["O", 0.2356, 0.7782, 0.8994], ["Be", 0.5966, 0.7441, 0.7454], ["O", 0.8197, 0.1191, 0.5788], ["O", 0.7833, 0.7472, 0.8526], ["Be", 0.6435, 0.0499, 0.8494], ["Be", 0.8554, 0.3904, 0.5134], ["Be", 0.001, 0.4338, 0.698], ["Be", 0.6679, 0.801, 0.8329], ["Be", 0.7741, 0.7476, 0.9626], ["O", 0.6719, 0.1564, 0.8892], ["O", 0.4749, 0.9563, 0.4984], ["Be", 0.4031, 0.976, 0.6439], ["Be", 0.1897, 0.5181, 0.7331], ["Be", 0.0508, 0.2957, 0.5096], ["O", 0.7403, 0.4489, 0.7761], ["O", 0.7586, 0.7127, 0.5164], ["Be", 0.5144, 0.1805, 0.6533], ["O", 0.1354, 0.6106, 0.761], ["O", 0.0996, 0.8285, 0.5299], ["O", 0.2758, 0.9323, 0.9586], ["Be", 0.225, 0.354, 0.5753], ["O", 0.8034, 0.2274, 0.7379], ["O", 0.4051, 0.8982, 0.7989], ["O", 0.2927, 0.0435, 0.6197], ["O", 0.9844, 0.5527, 0.6289], ["O", 0.6621, 0.6704, 0.979], ["O", 0.6629, 0.6305, 0.729], ["Be", 0.1459, 0.7215, 0.8617], ["O", 0.8065, 0.1919, 0.6532], ["Be", 0.2348, 0.8833, 0.5332], ["O", 0.7756, 0.4667, 0.5384], ["Be", 0.4122, 0.2877, 0.9335], ["O", 0.698, 0.0318, 0.6975], ["Be", 0.6004, 0.1312, 0.9347], ["O", 0.6623, 0.1103, 0.9815], ["O", 0.9177, 0.0136, 0.7605], ["O", 0.0615, 0.7943, 0.9545], ["O", 0.4139, 0.2516, 0.6251], ["O", 0.1243, 0.6329, 0.4785], ["Be", 0.5026, 0.2254, 0.5799], ["O", 0.3821, 0.3579, 0.4821], ["O", 0.8986, 0.8948, 0.5637], ["O", 0.9202, 0.9412, 0.8427], ["O", 0.9371, 0.395, 0.7398], ["O", 0.9859, 0.311, 0.9512], ["Be", 0.8943, 0.508, 0.773], ["Be", 0.8018, 0.187, 0.8636], ["O", 0.3837, 0.342, 0.813], ["Be", 0.7053, 0.4098, 0.8712], ["O", 0.2999, 0.3289, 0.9588], ["Be", 0.2182, 0.6142, 0.7999], ["Be", 0.1993, 0.2371, 0.9461], ["Be", 0.1413, 0.7849, 0.5821], ["O", 0.5524, 0.3424, 0.5577], ["O", 0.4907, 0.0479, 0.9281], ["O", 0.2154, 0.2164, 0.5829], ["O", 0.0243, 0.1382, 0.6266], ["O", 0.4107, 0.2338, 0.8877], ["Be", 0.793, 0.9398, 0.6843], ["O", 0.8364, 0.6732, 0.5848], ["Be", 0.3888, 0.3854, 0.615], ["Be", 0.2293, 0.909, 0.8676], ["Be", 0.9634, 0.9035, 0.6133], ["Be", 0.4841, 0.6653, 0.8126], ["Be", 0.9821, 0.733, 0.9205]]}, "structure_after_r2scan": {"lattice_angstrom": [[11.336, 0.0, 0.0], [0.0, 11.336, 0.0], [0.0, 0.0, 31.26]], "sites_fractional": [["Ga", 0.9714, 0.9855, 0.4454], ["Ga", 0.27, 0.2658, 0.4532], ["Ga", 0.0299, 0.5089, 0.4515], ["Ga", 0.2307, 0.7347, 0.4499], ["Ga", 0.5233, 0.004, 0.4437], ["Ga", 0.7115, 0.2225, 0.4595], ["Ga", 0.4651, 0.4771, 0.455], ["Ga", 0.7856, 0.7554, 0.4606], ["As", 0.1373, 0.376, 0.405], ["As", 0.373, 0.1203, 0.4074], ["As", 0.1218, 0.8761, 0.4059], ["As", 0.3717, 0.6223, 0.4076], ["As", 0.6207, 0.3752, 0.413], ["As", 0.859, 0.1305, 0.4078], ["As", 0.642, 0.8603, 0.409], ["As", 0.8784, 0.617, 0.4106], ["Ga", 0.999, 0.2507, 0.3639], ["Ga", 0.2487, 0.9988, 0.3618], ["Ga", 0.997, 0.7467, 0.3631], ["Ga", 0.2523, 0.5023, 0.3601], ["Ga", 0.4999, 0.2506, 0.3642], ["Ga", 0.7494, 0.9975, 0.3616], ["Ga", 0.5017, 0.7488, 0.3637], ["Ga", 0.748, 0.4965, 0.365], ["As", 0.125, 0.125, 0.3173], ["As", 0.375, 0.375, 0.3173], ["As", 0.125, 0.625, 0.3173], ["As", 0.375, 0.875, 0.3173], ["As", 0.625, 0.125, 0.3173], ["As", 0.875, 0.375, 0.3173], ["As", 0.625, 0.625, 0.3173], ["As", 0.875, 0.875, 0.3173], ["Ga", 0.0, 0.0, 0.272], ["Ga", 0.25, 0.25, 0.272], ["Ga", 0.0, 0.5, 0.272], ["Ga", 0.25, 0.75, 0.272], ["Ga", 0.5, 0.0, 0.272], ["Ga", 0.75, 0.25, 0.272], ["Ga", 0.5, 0.5, 0.272], ["Ga", 0.75, 0.75, 0.272], ["As", 0.125, 0.375, 0.2267], ["As", 0.375, 0.125, 0.2267], ["As", 0.125, 0.875, 0.2267], ["As", 0.375, 0.625, 0.2267], ["As", 0.625, 0.375, 0.2267], ["As", 0.875, 0.125, 0.2267], ["As", 0.625, 0.875, 0.2267], ["As", 0.875, 0.625, 0.2267], ["Ga", 0.0, 0.25, 0.1813], ["Ga", 0.25, 0.0, 0.1813], ["Ga", 0.0, 0.75, 0.1813], ["Ga", 0.25, 0.5, 0.1813], ["Ga", 0.5, 0.25, 0.1813], ["Ga", 0.75, 0.0, 0.1813], ["Ga", 0.5, 0.75, 0.1813], ["Ga", 0.75, 0.5, 0.1813], ["As", 0.125, 0.125, 0.136], ["As", 0.375, 0.375, 0.136], ["As", 0.125, 0.625, 0.136], ["As", 0.375, 0.875, 0.136], ["As", 0.625, 0.125, 0.136], ["As", 0.875, 0.375, 0.136], ["As", 0.625, 0.625, 0.136], ["As", 0.875, 0.875, 0.136], ["Ga", 0.9966, 0.0059, 0.0939], ["Ga", 0.2535, 0.2493, 0.0906], ["Ga", 0.0024, 0.4992, 0.0913], ["Ga", 0.253, 0.7443, 0.0868], ["Ga", 0.4952, 0.0011, 0.0917], ["Ga", 0.7547, 0.2517, 0.0909], ["Ga", 0.4905, 0.5057, 0.0881], ["Ga", 0.7456, 0.7523, 0.0905], ["As", 0.1233, 0.3712, 0.0478], ["As", 0.3853, 0.1298, 0.0443], ["As", 0.1241, 0.8906, 0.0494], ["As", 0.366, 0.6115, 0.0322], ["As", 0.6308, 0.3833, 0.0456], ["As", 0.8761, 0.1222, 0.0455], ["As", 0.604, 0.8671, 0.0465], ["As", 0.8889, 0.6376, 0.0451], ["Ga", 0.0129, 0.2374, 0.0019], ["Ga", 0.2333, 0.026, 0.0032], ["Ga", 0.9748, 0.8068, 0.0038], ["Ga", 0.2299, 0.461, 0.9882], ["Ga", 0.5501, 0.2215, 0.004], ["Ga", 0.7397, 0.9912, 0.0085], ["Ga", 0.5039, 0.7413, 0.9896], ["Ga", 0.7241, 0.5497, 0.0101], ["O", 0.3311, 0.4553, 0.651], ["O", 0.0146, 0.0312, 0.5001], ["Be", 0.5582, 0.0194, 0.7059], ["Be", 0.3102, 0.3444, 0.77], ["Be", 0.5541, 0.5893, 0.6164], ["Be", 0.5484, 0.2293, 0.8671], ["Be", 0.032, 0.4309, 0.9322], ["Be", 0.4633, 0.8875, 0.8433], ["O", 0.5779, 0.3653, 0.853], ["Be", 0.6634, 0.4122, 0.5679], ["O", 0.1197, 0.6467, 0.5667], ["O", 0.6031, 0.9133, 0.8489], ["Be", 0.4072, 0.5705, 0.6609], ["O", 0.428, 0.7402, 0.8531], ["O", 0.151, 0.2184, 0.4898], ["O", 0.0365, 0.1781, 0.7184], ["Be", 0.1161, 0.8872, 0.7883], ["O", 0.1444, 0.1506, 0.9817], ["O", 0.426, 0.1338, 0.5491], ["Be", 0.8709, 0.1843, 0.5411], ["O", 0.1379, 0.0195, 0.7723], ["Be", 0.2209, 0.9083, 0.6208], ["Be", 0.326, 0.7887, 0.8093], ["Be", 0.0144, 0.6792, 0.756], ["Be", 0.8839, 0.1009, 0.6267], ["O", 0.332, 0.8492, 0.6583], ["O", 0.4425, 0.6638, 0.6228], ["Be", 0.0469, 0.2203, 0.6614], ["O", 0.3398, 0.6636, 0.7871], ["Be", 0.049, 0.5096, 0.8469], ["Be", 0.5334, 0.6234, 0.5384], ["O", 0.5327, 0.2689, 0.949], ["Be", 0.0786, 0.5511, 0.5937], ["Be", 0.4308, 0.8297, 0.508], ["Be", 0.2225, 0.3959, 0.6684], ["O", 0.8977, 0.6205, 0.7427], ["Be", 0.3821, 0.7879, 0.612], ["O", 0.9797, 0.406, 0.4941], ["O", 0.3599, 0.9514, 0.877], ["O", 0.1121, 0.4165, 0.594], ["O", 0.1935, 0.8241, 0.8237], ["O", 0.5924, 0.1251, 0.478], ["Be", 0.7181, 0.2009, 0.6077], ["O", 0.0199, 0.8137, 0.7645], ["O", 0.7881, 0.3206, 0.8461], ["Be", 0.174, 0.2193, 0.715], ["Be", 0.8116, 0.3303, 0.6503], ["O", 0.4816, 0.906, 0.604], ["Be", 0.6367, 0.5446, 0.7698], ["O", 0.6699, 0.9278, 0.5728], ["Be", 0.7495, 0.5953, 0.5511], ["Be", 0.9807, 0.9017, 0.5186], ["Be", 0.8598, 0.6219, 0.6268], ["Be", 0.0052, 0.2502, 0.9034], ["Be", 0.2206, 0.1231, 0.7863], ["Be", 0.531, 0.1396, 0.7888], ["O", 0.7208, 0.3454, 0.6106], ["Be", 0.4289, 0.0761, 0.8822], ["O", 0.3364, 0.4075, 0.5675], ["Be", 0.107, 0.6879, 0.5211], ["Be", 0.404, 0.7769, 0.693], ["O", 0.6174, 0.2447, 0.7835], ["Be", 0.1714, 0.1234, 0.8716], ["O", 0.5284, 0.0454, 0.7545], ["O", 0.2984, 0.4631, 0.7476], ["Be", 0.4387, 0.4029, 0.5327], ["O", 0.4671, 0.0539, 0.6716], ["O", 0.5112, 0.7569, 0.5373], ["Be", 0.793, 0.6445, 0.8849], ["O", 0.5953, 0.2482, 0.6798], ["O", 0.7809, 0.6367, 0.6656], ["Be", 0.5798, 0.0038, 0.5994], ["Be", 0.4757, 0.9218, 0.7604], ["Be", 0.0285, 0.0629, 0.7484], ["O", 0.1929, 0.2516, 0.6669], ["O", 0.2709, 0.8263, 0.5806], ["Be", 0.0049, 0.4196, 0.6231], ["Be", 0.7088, 0.1634, 0.6889], ["O", 0.1433, 0.2244, 0.9017], ["Be", 0.3329, 0.2502, 0.8452], ["O", 0.4839, 0.5288, 0.5093], ["Be", 0.1826, 0.8359, 0.9404], ["Be", 0.8213, 0.7713, 0.5526], ["Be", 0.6863, 0.3427, 0.8078], ["O", 0.5212, 0.5305, 0.7979], ["O", 0.8987, 0.8636, 0.4751], ["O", 0.9595, 0.339, 0.6585], ["O", 0.8485, 0.6898, 0.929], ["Be", 0.9006, 0.8059, 0.8512], ["Be", 0.9856, 0.0261, 0.8707], ["Be", 0.725, 0.1665, 0.7746], ["Be", 0.8787, 0.4371, 0.8557], ["Be", 0.1359, 0.088, 0.5072], ["O", 0.8574, 0.9594, 0.6359], ["Be", 0.4837, 0.4188, 0.8216], ["O", 0.6174, 0.5713, 0.574], ["Be", 0.0741, 0.1867, 0.5848], ["Be", 0.8588, 0.0099, 0.8059], ["Be", 0.2779, 0.1803, 0.6273], ["O", 0.2462, 0.1535, 0.8324], ["Be", 0.6269, 0.3733, 0.6616], ["Be", 0.4001, 0.9371, 0.9315], ["Be", 0.9261, 0.2534, 0.7329], ["O", 0.7454, 0.4131, 0.6875], ["O", 0.9957, 0.232, 0.5485], ["O", 0.1169, 0.5148, 0.9534], ["Be", 0.4976, 0.0808, 0.5138], ["O", 0.5923, 0.739, 0.794], ["Be", 0.3715, 0.7586, 0.8973], ["O", 0.8067, 0.2546, 0.5053], ["O", 0.1224, 0.4555, 0.6944], ["O", 0.0052, 0.7391, 0.8724], ["O", 0.5106, 0.115, 0.8375], ["O", 0.2284, 0.0186, 0.531], ["O", 0.9416, 0.5008, 0.8167], ["O", 0.4464, 0.7969, 0.9382], ["O", 0.1197, 0.9995, 0.8772], ["Be", 0.8161, 0.6897, 0.7097], ["O", 0.7555, 0.0924, 0.8164], ["O", 0.0852, 0.8624, 0.6173], ["O", 0.5064, 0.8352, 0.7218], ["O", 0.2484, 0.2277, 0.7544], ["O", 0.7688, 0.5131, 0.8803], ["Be", 0.562, 0.846, 0.5689], ["O", 0.9999, 0.4214, 0.8838], ["Be", 0.7765, 0.3703, 0.7333], ["O", 0.1607, 0.5886, 0.8433], ["Be", 0.6823, 0.5534, 0.6836], ["O", 0.927, 0.1508, 0.8798], ["Be", 0.3658, 0.5845, 0.7465], ["O", 0.5934, 0.1379, 0.6059], ["Be", 0.2988, 0.0921, 0.5644], ["O", 0.3038, 0.8024, 0.4955], ["O", 0.8264, 0.831, 0.7115], ["O", 0.8248, 0.8634, 0.9828], ["Be", 0.9141, 0.8777, 0.7442], ["O", 0.5664, 0.5034, 0.6556], ["O", 0.3866, 0.6427, 0.7035], ["Be", 0.7939, 0.9754, 0.5797], ["O", 0.2299, 0.7771, 0.8988], ["Be", 0.5874, 0.7384, 0.744], ["O", 0.8139, 0.1157, 0.5783], ["O", 0.7776, 0.7449, 0.8508], ["Be", 0.6371, 0.0469, 0.8492], ["Be", 0.8505, 0.3865, 0.5125], ["Be", 0.9919, 0.4285, 0.6969], ["Be", 0.6615, 0.7989, 0.8319], ["Be", 0.7698, 0.7484, 0.9617], ["O", 0.6659, 0.1529, 0.8884], ["O", 0.4744, 0.954, 0.4971], ["Be", 0.3957, 0.9718, 0.6424], ["Be", 0.1782, 0.5124, 0.7327], ["Be", 0.045, 0.2902, 0.5075], ["O", 0.7333, 0.4445, 0.7751], ["O", 0.7544, 0.7078, 0.5147], ["Be", 0.5076, 0.1755, 0.6518], ["O", 0.1286, 0.6089, 0.7599], ["O", 0.0962, 0.8243, 0.5279], ["O", 0.2706, 0.9322, 0.9577], ["Be", 0.2178, 0.3512, 0.5739], ["O", 0.7947, 0.2217, 0.7369], ["O", 0.3987, 0.897, 0.7976], ["O", 0.2852, 0.0395, 0.6183], ["O", 0.9742, 0.5483, 0.6265], ["O", 0.6581, 0.6707, 0.9776], ["O", 0.6478, 0.6219, 0.7284], ["Be", 0.1403, 0.7192, 0.8614], ["O", 0.801, 0.1875, 0.6525], ["Be", 0.2307, 0.8796, 0.5312], ["O", 0.771, 0.4638, 0.5374], ["Be", 0.4077, 0.2854, 0.9327], ["O", 0.6914, 0.0244, 0.6938], ["Be", 0.5955, 0.1292, 0.9344], ["O", 0.6588, 0.1097, 0.9806], ["O", 0.9084, 0.0098, 0.7594], ["O", 0.0564, 0.7928, 0.9535], ["O", 0.4076, 0.2473, 0.6239], ["O", 0.1199, 0.6304, 0.4765], ["Be", 0.497, 0.2215, 0.5783], ["O", 0.3806, 0.3545, 0.4803], ["O", 0.8965, 0.8891, 0.5615], ["O", 0.915, 0.9389, 0.8417], ["O", 0.9283, 0.3897, 0.7386], ["O", 0.9795, 0.3099, 0.9506], ["Be", 0.8864, 0.5042, 0.7718], ["Be", 0.7953, 0.1846, 0.8636], ["O", 0.3738, 0.3435, 0.8134], ["Be", 0.698, 0.4062, 0.8715], ["O", 0.2962, 0.3271, 0.9577], ["Be", 0.2112, 0.6139, 0.7991], ["Be", 0.1954, 0.2359, 0.9462], ["Be", 0.1361, 0.7799, 0.5801], ["O", 0.5475, 0.3383, 0.5564], ["O", 0.4859, 0.0453, 0.9275], ["O", 0.2092, 0.2134, 0.5817], ["O", 0.0185, 0.1351, 0.6253], ["O", 0.403, 0.2288, 0.8872], ["Be", 0.7864, 0.9342, 0.6803], ["O", 0.8274, 0.673, 0.5841], ["Be", 0.381, 0.3809, 0.6137], ["Be", 0.2236, 0.9074, 0.8672], ["Be", 0.9587, 0.8952, 0.6097], ["Be", 0.4794, 0.6628, 0.8124], ["Be", 0.9768, 0.731, 0.9198]]}, "definitions": "The barrier for holes is the channel's valence edge less the insulator's, and that for electrons is the insulator's conduction edge less the channel's. By our own rule, the glass's valence edge passes over one filled level for every 20 anions, which in oxides usually puts it 0.2 to 0.7 eV under the highest, and with nitrogen can put it further. Its conduction edge passes over up to as many empty levels that are spread over fewer than ten atoms.", "run_times": ["r²SCAN and HSE06 on the channel's crystal in our DFT code (8 atoms): 46 s on 16 vCPUs (Intel Xeon).", "melt, quench and vibrations of the glass with PET-MAD, 6 runs (152 atoms): 3,662 to 5,825 s each on 4 vCPUs (AMD EPYC).", "r²SCAN relaxation of the glass in our DFT code, 6 runs (152 atoms): 61 to 230 s each on 16 vCPUs (AMD EPYC, Intel Xeon).", "levels of the glass in our DFT code, once with HSE06 and twice with dielectric-dependent PBE0, 6 runs (152 atoms): 126 to 235 s each on 16 vCPUs (AMD EPYC, Intel Xeon).", "melt and quench of the insulator on the channel with PET-MAD, 10 runs (292 atoms): 819 to 1,853 s each on 16 vCPUs (AMD EPYC, Intel Xeon).", "r²SCAN relaxation of the stack in our DFT code, 10 runs (292 atoms): 144 to 380 s each on 16 vCPUs (AMD EPYC)."]}